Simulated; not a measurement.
{"material": "amorphous Al₄₁Si₃₅Ba₂₄ oxide", "nominal_atomic_percent": {"Al": 16.05, "Ba": 9.39, "O": 60.86, "Si": 13.7}, "how_its_cells_were_made": "The learned potential PET-MAD-S 1.6 cooled 6 melts of about 100 atoms (starting temperature 4000 to 4500 K) at 87 to 99 K/ps, with its pressure corrected to DFT's, to 45% of their starting temperature, and then to 300 K in a few ps. VASP, in r²SCAN+rVV10 without spin, then relaxed each glass's atoms and volume at 0 K. Springs kept the hot anions from pairing. So fast a quench leaves more disorder than a real glass has, and the composition may really crystallise or unmix.", "cell": "Number 2 of 6. One cell's values scatter about the glass's.", "atoms_in_the_cell": {"Al": 16, "Ba": 10, "O": 62, "Si": 14}, "structure": {"method": "A learned potential's quench, last relaxed in r²SCAN+rVV10 by our DFT code.", "cubic_cell_side_angstrom": 11.402, "positions_angstrom": {"Al": [[6.11, 1.77, 0.02], [8.02, 6.68, 3.7], [9.5, 0.68, 6.34], [7.1, 0.74, 8.38], [11.07, 10.05, 5.52], [9.51, 10.74, 1.98], [3.32, 1.02, 11.18], [0.57, 6.03, 11.3], [9.6, 5.47, 9.39], [9.79, 10.5, 8.64], [7.75, 6.42, 6.96], [7.7, 10.76, 10.87], [6.95, 4.57, 11.02], [6.3, 9.25, 6.9], [1.23, 10.49, 7.86], [9.87, 2.6, 8.34]], "Ba": [[8.47, 7.69, 0.14], [11.17, 6.97, 6.5], [4.57, 1.6, 6.11], [3.43, 4.29, 0.63], [8.22, 3.44, 4.85], [0.95, 3.36, 5.62], [4.32, 8.87, 3.89], [9.81, 2.77, 0.79], [1.22, 9.95, 0.28], [4.29, 6.03, 7.48]], "O": [[3.96, 10.82, 11.32], [7.03, 9.37, 5.29], [10.9, 0.38, 2.21], [2.33, 5.24, 3.11], [6.9, 4.8, 7.02], [6.47, 9.67, 0.16], [0.03, 10.16, 9.12], [10.95, 1.93, 9.59], [0.31, 5.19, 1.47], [9.12, 6.39, 8.02], [1.41, 1.39, 3.71], [0.92, 0.82, 7.59], [2.93, 10.64, 8.21], [8.79, 0.05, 0.6], [0.01, 5.39, 4.32], [6.79, 0.69, 10.14], [8.4, 6.42, 5.34], [8.5, 5.29, 10.77], [1.59, 5.51, 7.71], [8.06, 0.57, 5.36], [2.99, 8.15, 9.01], [8.49, 3.58, 8.8], [6.11, 2.35, 4.04], [2.42, 10.47, 2.7], [1.03, 9.52, 6.42], [6.42, 7.19, 2.97], [10.02, 2.37, 6.61], [10.42, 9.23, 1.67], [4.51, 2.23, 10.89], [10.64, 6.56, 10.37], [0.65, 7.4, 2.72], [6.48, 2.3, 7.77], [1.82, 7.28, 11.3], [1.93, 0.96, 10.14], [6.04, 5.53, 0.79], [1.28, 4.68, 10.41], [6.65, 7.64, 7.44], [5.12, 9.52, 9.34], [7.59, 5.06, 2.95], [10.82, 4.32, 8.59], [10.66, 8.83, 4.39], [10.81, 0.31, 4.93], [1.72, 3.03, 8.45], [5.86, 1.04, 1.58], [9.34, 7.22, 2.73], [9.88, 10.35, 6.83], [4.49, 8.99, 6.84], [10.42, 2.57, 3.55], [3.79, 6.61, 4.89], [6.37, 10.93, 7.43], [8.61, 9.83, 9.71], [8.92, 0.77, 8.22], [2.49, 1.38, 1.3], [4.82, 4.98, 3.02], [5.98, 11.16, 3.89], [7.27, 3.01, 0.29], [3.93, 1.13, 3.49], [3.51, 3.99, 5.23], [3.83, 5.93, 10.12], [8.45, 10.41, 3.28], [6.1, 4.39, 9.48], [4.17, 8.27, 0.03]], "Si": [[7.46, 10.72, 4.5], [1.06, 4.5, 8.82], [3.63, 5.2, 4.17], [11.18, 1.19, 3.57], [4.97, 9.62, 10.96], [0.76, 5.76, 2.95], [3.22, 7.33, 10.45], [1.04, 1.62, 8.99], [5.56, 1.17, 3.13], [6.17, 5.65, 2.4], [3.87, 9.36, 8.29], [6.97, 3.78, 8.28], [2.56, 0.65, 2.74], [10.62, 8.18, 2.92]]}}, "density": {"method": "The volume that VASP's r²SCAN+rVV10 gave after the learned potential's quench.", "known_error": "It was 4% from the measured density (root mean square) in 45 oxide glasses and dense films.", "g_per_cm3": 3.57}, "thermal_conductivity": {"method": "Calculated by the harmonic theory of Allen and Feldman, in r²SCAN+rVV10 without spin, by our plane-wave PAW DFT code. That relaxed the cell's atoms again at its volume, to 0.003 eV/Å, and found its force constants by perturbation theory, at 500 eV and Γ. They were interpolated to 4×4×4 wavevectors, with the long-ranged forces of the Born charges. A mode's diffusivity sums its couplings to the others by the heat flux, and we gave that sum's delta function a Gaussian's standard deviation of 1.3 meV, which is four spacings of the lower half of the modes. The modes have Bose–Einstein statistics, and the structure is frozen at every temperature. Anharmonicity, the long free paths of sound waves, any electrons' heat and a film's interfaces are left out.", "known_error": "It usually reads low, and it failed its check on films. For about 55 bulk oxide glasses at room temperature, it gave a median 0.8 of the measured value, and 0.65 to 1.1 for eight in ten. About a quarter of those were measured as diffusivities, which we multiplied by our own heat capacities. For 19 oxide and nitride films the median was 0.8 too, but that range was 0.5 to 1.6, and it predicted the changes between one laboratory's films no better than assuming none. In–Zn and In–Ga–Zn oxides read 0.45 to 0.75, and no oxide of Hf or Zr could be checked. Other temperatures are nearly unchecked, and the cold values can be much lower still, as Si₃N₄'s was at 100 K.", "at_300_k_w_per_m_k": 0.709, "along_x_y_and_z_at_300_k_w_per_m_k": [0.795, 0.631, 0.7], "by_temperature_w_per_m_k": {"100 K": 0.362, "150 K": 0.497, "200 K": 0.591, "250 K": 0.659, "300 K": 0.709, "400 K": 0.776, "500 K": 0.816, "600 K": 0.842}}, "dielectric_response": {"method": "Perturbation theory in r²SCAN+rVV10 by our DFT code, on a shifted 2×2×2 mesh, with the ions' part from the harmonic modes at Γ. One soft mode can dominate that part in a cell.", "known_error": "These weren't themselves checked against measurements. In 356 oxide cells both constants were a median 2% above those of a method in VASP, whose static constant erred by about 25% against measured oxides. That one was 1.6 to 1.8 times too high for five of nine films with much La or Zr, and only 0.4 to 0.6 of the four highest measured constants, those of Nb₂O₅, SrTa₂O₆, LaLuO₃ and a bismuth borate.", "electronic_dielectric_constant": 2.66, "static_dielectric_constant": 8.79, "mean_born_charges_e": {"Al": 2.59, "Ba": 2.63, "O": -1.78, "Si": 3.05}}, "run_times": ["r²SCAN+rVV10 relaxation, perturbation theory with a field and Allen–Feldman sums in our DFT code (102 atoms): 514 s on 16 vCPUs (AMD EPYC)."]}